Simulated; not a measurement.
{"formula": "Cu3NbSe4", "space_group": "P-43m", "property": "Seebeck coefficient against doping and temperature", "of": {"carriers": "holes"}, "method": {"name": "Boltzmann equation at a constant relaxation time, on r²SCAN's bands with spin–orbit coupling", "program": "The DFT code and BoltzTraP2 26.3.1"}, "notes": ["BoltzTraP2 interpolated the bands from 74 k-points that symmetry leaves distinct, and misses further points near the edges by about 1 meV.", "Each mass is that of one parabolic band with as many holes and the same conductivity or Seebeck coefficient.", "While one sign of carrier conducts, the coefficient depends on how the relaxation time changes with energy, and not on its length. The second set of values has scattering in proportion to the density of states, which in doped crystals missed measurements by more, nearly always falling short, and sometimes had the wrong sign.", "Doping only moves the Fermi level in the static crystal's bands, which is crude at 10²¹ per cm³. Phonon drag and polarons are left out, and whether the crystal can be so doped or so heated isn't calculated.", "The remaining notes are on the crystal's structure and ground state.", "r²SCAN puts Cu's and Ag's filled d levels too high, so such a compound's gap is typically 0.6 to 1.1 eV too narrow, and can close."], "caution": "Some of these results are doubtful; see the notes after them.", "values": {"net_doping_per_cm3": [1e+18, 1e+19, 1e+20, 1e+21], "seebeck_coefficient_microvolt_per_K": {"300 K": [554, 359, 182, 64], "600 K": [669, 471, 279, 119], "900 K": [734, 538, 342, 165]}, "seebeck_coefficient_with_scattering_by_density_of_states_microvolt_per_K": {"300 K": [472, 278, 114, 17], "600 K": [583, 386, 197, 46], "900 K": [648, 451, 257, 83]}, "conductivity_over_relaxation_time_1e18_per_ohm_m_s": {"300 K": [0.034, 0.34, 3.3, 28], "600 K": [0.029, 0.29, 2.9, 24], "900 K": [0.023, 0.23, 2.3, 19]}, "undoped_seebeck_coefficient_microvolt_per_K": {"900 K": 70}, "undoped_seebeck_coefficient_with_scattering_by_density_of_states_microvolt_per_K": {"900 K": 205}, "undoped_conductivity_over_relaxation_time_1e18_per_ohm_m_s": {"900 K": 0.0011}, "undoped_carriers_of_each_sign_per_cm3": {"900 K": 2.6e+16}, "fermi_level_below_the_valence_band_top_eV": {"300 K": [-0.1, -0.03, 0.04, 0.18], "600 K": [-0.26, -0.14, -0.02, 0.16], "900 K": [-0.46, -0.28, -0.1, 0.11]}, "conductivity_mass_in_electron_masses": {"300 K": [0.84, 0.84, 0.87, 1.0], "600 K": [0.96, 0.96, 0.98, 1.2], "900 K": [1.2, 1.2, 1.2, 1.5]}, "seebeck_mass_in_electron_masses": {"300 K": [1.6, 1.6, 1.8, 2.2], "600 K": [1.9, 1.9, 2.0, 2.2], "900 K": [2.2, 2.2, 2.2, 2.3]}, "highest_power_factor_over_relaxation_time_1e10_W_per_m_K2_s": {"300 K": 13, "600 K": 35, "900 K": 52}, "doping_at_that_power_factor_per_cm3": {"300 K": 3e+20, "600 K": 7e+20, "900 K": 1e+21}, "seebeck_coefficient_at_that_power_factor_microvolt_per_K": {"300 K": 111, "600 K": 142, "900 K": 165}, "gap_of_these_bands_eV": 1.52}, "structure": {"cell": {"a": 5.663}, "sites": [["Cu", "3c", 0, 0.5, 0.5], ["Nb", "1b", 0.5, 0.5, 0.5], ["Se", "4e", 0.2505, 0.2505, 0.2505]], "relaxed_in": "r²SCAN", "starting_structure": "a calculated one from the Materials Project"}, "ground_state": {"method": "r²SCAN", "program": "dft", "energy_above_hull_meV_per_atom": 0, "magnetic_order": "none"}, "notes_on_the_results": {"notes": ["The bands have a gap of 1.52 eV, against a gap of 1.54 eV without spin–orbit coupling.", "Within 0.3 eV of their top, the valence bands have maxima at R (one valley, shared by 2 bands) and at R (one valley, 0.05 eV lower). Valleys with a barrier of under 15 meV between them count as one.", "The undoped values hang on the gap, and the coefficient above all on the assumption that electrons and holes have the same relaxation time. At 900 K they hold only for a perfect crystal, since a real one's defects can outnumber so few carriers. At 300 and 600 K the gap is too wide for the sums to give them.", "The highest power factor is sought among the dopings of 10¹⁷ to 10²¹ per cm³ that give the coefficient the carriers' own sign, and leave the Fermi level within 0.5 eV of the gap. At 900 K it is still rising at one of those limits."], "on_the_method": {"known_error": "In our only tests with gaps over 1 eV in r²SCAN, on three oxides and TiCoSb, whose gaps reach 2.2 eV, it fell short of all 14 measured coefficients, typically by a third."}}, "run_times": {"this_property": ["r²SCAN+SOC single point with band energies, 2 runs (8 atoms, 54 k-points): 27 s (bands at 19 k-points) and 28 s (bands at 11 k-points) on 4 vCPUs (AMD EPYC).", "r²SCAN+SOC single point with band energies (8 atoms, 54 k-points, bands at 84 k-points): 32 s on 16 vCPUs (AMD EPYC).", "BoltzTraP2, band interpolation and Boltzmann transport (8 atoms, 20 bands, 74 irreducible k-points): 7 s on 4 vCPUs (Intel Xeon).", "BoltzTraP2, band interpolation and search for valleys (8 atoms, 20 bands, 74 irreducible k-points): 2 s on 4 vCPUs (Intel Xeon).", "Together these used 13 vCPU-minutes."]}}